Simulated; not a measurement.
{"subject": "Diffusion of one Au adatom on Cu(111) under 3% of biaxial tension", "series": ["Adatoms on Cu(111) under 3% of biaxial tension, in which the adatom changes", "Au adatoms on Cu(111), under strain, in which the biaxial strain changes"], "substrate": "The cell has Cu₆₄ and one adatom, in 10.37 × 10.37 Å at 60°, and is 21.7 Å high. It was cut from the fcc crystal (a = 3.561 Å in r²SCAN+rVV10), with close-packed rows along x, and its lowest 32 atoms are held. The clean slab was relaxed in each semilocal method, also from one random shake, which found nothing lower by over 0.02 eV. No other reconstruction was tried, whatever the real face does.", "method": {"r²SCAN+rVV10": "Plane-wave PAW in the DFT code, with a cutoff of 450 eV (the middle of a smooth one), 3 × 3 k-points centred on Γ, Gaussian smearing of 0.15 eV extrapolated to zero, and a dipole correction. Sites and saddles were run without spin, unless a test of each found a lower magnetic state. Each site and saddle is converged to 0.03 eV/Å on DFT's own forces, and each saddle's DFT curvature along its path is negative or nearly zero, unless a doubt says otherwise. Forces had an SCF tolerance of 1e-6 eV an atom, which is looser than the default. Each energy had the default, and the program's search for lower electronic states.", "PBEsol": "Converged in the same way at its own lattice constant (+0.1%), with a cutoff of 420 eV. Its points began at r²SCAN+rVV10's, and it had no search of its own for other sites or paths.", "RPBE": "Converged in the same way at its own lattice constant (+3.2%), with a cutoff of 420 eV. Its points began at r²SCAN+rVV10's, and it had no search of its own for other sites or paths.", "search": "The learned potential PET-MAD-S v1.6.0, corrected to this case's 9 r²SCAN+rVV10 points, proposed the structures. From 6 unlike places it found 2 sites and traced 1 path between sites, and 4 exchanges with one surface atom, of which DFT followed the lowest if it came within about 0.6 eV of the hops. Every energy here is DFT's, but which sites a saddle joins, and the stability of each point in other directions, rest on that corrected potential. An exchange that DFT didn't follow can still end far below the adatom's lowest site.", "left_out": "The energies have no zero-point or thermal part, and no spin–orbit coupling. The cell is neutral, and the surface has no defects but those named."}, "known_errors": ["No measurement on a strained, capped, alloyed or partly covered metal was compared. Against 87 measured barriers on flat faces, mostly of metals, r²SCAN+rVV10's median error is 26% (0.08 eV), more often too high than too low, which misses our mark of 20%. Between cases that share an adatom or a substrate and differ by over 0.1 eV, it has the right order in 169 of 186 pairs, with a mean error of 47% of the mean difference. The measurements have errors too, and those of different laboratories sometimes differ severalfold. On the 67 that all three have, the median errors are 25% in r²SCAN+rVV10, 26% in PBEsol and 19% in RPBE.", "Against 26 measured adsorption energies of metal atoms, nearly all on metals, r²SCAN+rVV10's median error is 26% (0.53 eV; always guessing the measured median gives 15%), and it binds too strongly in 21. That misses our mark of 10%.", "A harder search from other starts, begun on another potential, was made for 24 random cases of this sort. It changed none of 31 barriers by over 0.03 eV, and 2 more had a value in only one of the searches. Rearranged structures are only met by chance, and it met one over 0.1 eV below the usual search's lowest in 1 of those cases. In one its lowest site was 1.6 eV (20%) higher.", "In 15 random cases on flat metals, two more layers with a finer k-mesh and more vacuum changed barriers by a mean of 0.01 eV (2% of their mean size) and at most 0.03 eV, and adsorption energies by a mean of 0.04 eV (1% or less of their mean size) and at most 0.14 eV. In 1 case the larger cell gave no barrier. In one more the two cells' lowest sites were unlike structures, 2.8 eV apart.", "In 11 random cases on flat metals, a wider cell changed barriers by a mean of 0.01 eV (3% of their mean size) and at most 0.07 eV, and adsorption energies by a mean of 0.04 eV (1% of their mean size) and at most 0.11 eV. In one more the two cells' lowest sites were unlike structures, 1.1 eV apart."], "meanings": "An adsorption energy is from the clean slab and the free atom, and is negative where the atom binds. A barrier for hopping is the highest saddle on the lowest route that was found from the adatom's lowest site to a copy of it, less that site's energy. A structure counts as rearranged, and not as a site, if an atom of the slab has left its place, or if the adatom lies over 2 Å below where it would touch the slab from above (by covalent radii).", "energies_eV": {"barrier for hopping, in the easiest direction": {"r²SCAN+rVV10": 0.075, "PBEsol": 0.075, "RPBE": 0.072}, "adsorption energy": {"r²SCAN+rVV10": -3.492, "PBEsol": -3.365, "RPBE": -2.464}}, "agreement_between_methods": ["The barrier for hopping spans 0.003 eV among these 3 methods, or 4% of their mean size.", "The adsorption energy spans 1.028 eV among these 3 methods, or 33% of their mean size.", "They agree on the sign of each energy that more than one of them gives."], "rates_per_second": {"about": "At 25, 100, 250 and 400 °C, for crossing one copy of that saddle from the site that its barrier counts from, by transition-state theory with no tunnelling or recrossing. Every method takes r²SCAN+rVV10's prefactors, which treat the adatom alone, on a held slab, as a quantum harmonic oscillator. The prefactors haven't been checked against measurements, and an error of 0.1 eV in a barrier changes a rate 49-fold at 25 °C and 5.6-fold at 400 °C.", "hopping, in the easiest direction": {"prefactor": "1.2e12, 1.2e12, 1.2e12, 1.2e12 (from vibrations of 1.7, 1.7 and 3.5 THz at the site, and 2.2 and 3.5 THz across the saddle)", "note": "The barrier is under 3 kT from 25 °C in r²SCAN+rVV10, PBEsol and RPBE. The motion is then no longer by separate hops, and the rate is only a scale.", "r²SCAN+rVV10": "6.7e10, 1.2e11, 2.3e11, 3.4e11", "PBEsol": "6.7e10, 1.2e11, 2.3e11, 3.4e11", "RPBE": "7.5e10, 1.3e11, 2.5e11, 3.6e11", "fastest_over_slowest": "1.1, 1.1, 1.1, 1.1"}}, "routes_in_r²SCAN+rVV10": {"barrier for hopping, in the easiest direction": "Routes of this height span the whole plane. On the corrected potential one of them has 2 moves, of 1.5 and 1.5 Å, and advances by (2.6, 0.0) Å."}, "sites_and_saddles_in_r²SCAN+rVV10": {"lowest site": {"place": "an fcc hollow (above no atom of the second layer)", "nearest_neighbours_A": "3 Cu at 2.50", "height_over_the_clean_slab's_outermost_atom_A": 1.95, "most_displaced_atom_of_the_slab": "Cu, by 0.07 Å", "adatom's_Bader_charge_e": -0.36, "adatom's_Hirshfeld_moment_muB": 0.0, "change_in_the_work_function_eV": -0.05, "atoms_around_the_adatom_A": "Au 0.00 0.00 0.00; Cu -1.36 -0.78 -1.94; Cu 1.36 -0.78 -1.94; Cu 0.00 1.57 -1.94; Cu 0.00 -3.00 -1.94; Cu -2.60 1.50 -1.94; Cu 2.60 1.50 -1.94"}, "saddle of the hop": {"energy_over_the_lowest_site_eV": 0.075, "place": "a bridge", "nearest_neighbours_A": "2 Cu at 2.44, 1 Cu at 2.79, 1 Cu at 2.91", "height_over_the_clean_slab's_outermost_atom_A": 1.93, "most_displaced_atom_of_the_slab": "Cu, by 0.15 Å", "adatom's_Bader_charge_e": -0.36, "adatom's_Hirshfeld_moment_muB": 0.0, "change_in_the_work_function_eV": -0.04, "adatom's_rough_share_of_the_motion_along_the_path": 0.96, "atoms_around_the_adatom_A": "Au 0.00 0.00 0.00; Cu 1.44 0.07 -1.97; Cu -1.44 0.07 -1.97; Cu 0.00 -2.10 -1.84; Cu 0.00 2.25 -1.85; Cu 2.62 -2.19 -1.93; Cu -2.62 -2.19 -1.93; Cu 0.00 -0.66 -3.91; Cu 2.62 2.34 -1.93; Cu -2.62 2.34 -1.93"}, "other site 1": {"energy_over_the_lowest_site_eV": 0.024, "place": "an hcp hollow (above an atom of the second layer)", "nearest_neighbours_A": "3 Cu at 2.50", "height_over_the_clean_slab's_outermost_atom_A": 1.97, "most_displaced_atom_of_the_slab": "Cu, by 0.06 Å", "adatom's_Bader_charge_e": -0.36, "adatom's_Hirshfeld_moment_muB": 0.0, "change_in_the_work_function_eV": -0.04, "atoms_around_the_adatom_A": "Au 0.00 0.00 0.00; Cu -1.35 0.78 -1.95; Cu 0.00 -1.56 -1.95; Cu 1.35 0.78 -1.95; Cu 0.00 3.00 -1.95; Cu 2.60 -1.50 -1.95; Cu -2.60 -1.50 -1.95; Cu 0.00 0.00 -3.95"}}, "clean_surface": {"work_function_eV": {"r²SCAN+rVV10": 4.8, "PBEsol": 4.82, "RPBE": 4.47}, "top_layer's_d_band_centre_from_the_Fermi_level_eV": {"r²SCAN+rVV10": {"Cu": -2.52}}}, "free_atom": {"moment_muB": {"r²SCAN+rVV10": 1.0, "PBEsol": 1.0, "RPBE": 1.0}}, "run_times": ["r²SCAN+rVV10 relaxation of a bulk metal in the DFT code (1 atoms): 8 s on 8 vCPUs (AMD EPYC).", "r²SCAN+rVV10 relaxation of a clean slab (64 atoms): 256 s on 16 vCPUs (AMD EPYC).", "search for sites and paths on the learned potential PET-MAD-S v1.6.0 (65 atoms): 171 s on 8 vCPUs (AMD EPYC).", "r²SCAN+rVV10 single points that steer the search in the DFT code, 2 runs (65 atoms): 64 to 138 s each on 16 vCPUs (AMD EPYC, AMD EPYC 9755).", "search for sites and paths on the learned potential PET-MAD-S v1.6.0, corrected to the DFT points so far, 2 runs (65 atoms): 107 to 277 s each on 8 vCPUs (AMD EPYC, Intel Xeon).", "r²SCAN+rVV10 points that settle a minimum, and its search for lower states, in the DFT code, 2 runs (65 atoms): 286 to 326 s each on 16 vCPUs (AMD EPYC).", "r²SCAN+rVV10 points that settle a saddle, and its search for lower states, in the DFT code (65 atoms): 390 s on 16 vCPUs (AMD EPYC).", "r²SCAN+rVV10 single point of a clean slab, with the search for lower states, in the DFT code (64 atoms): 281 s on 16 vCPUs (AMD EPYC).", "r²SCAN+rVV10 states of a free atom in the DFT code (1 atoms): 21 s on 8 vCPUs (AMD EPYC).", "r²SCAN+rVV10 single points for the adatom's vibrations in the DFT code, 2 runs (65 atoms): 254 to 361 s each on 16 vCPUs (Intel Xeon).", "PBEsol relaxation of a bulk metal in the DFT code (1 atoms): 7 s on 8 vCPUs (AMD EPYC).", "PBEsol relaxation of a clean slab, 2 runs (64 atoms): 19 to 200 s each on 16 vCPUs (AMD EPYC).", "PBEsol single point of a clean slab, with the search for lower states, in the DFT code (64 atoms): 229 s on 16 vCPUs (AMD EPYC).", "PBEsol states of a free atom in the DFT code (1 atoms): 10 s on 8 vCPUs (AMD EPYC).", "PBEsol points that settle a minimum, and its search for lower states, in the DFT code, 2 runs (65 atoms): 233 to 369 s each on 16 vCPUs (AMD EPYC, Intel Xeon).", "PBEsol points that settle a saddle, and its search for lower states, in the DFT code (65 atoms): 221 s on 16 vCPUs (Intel Xeon).", "RPBE relaxation of a bulk metal in the DFT code (1 atoms): 6 s on 8 vCPUs (AMD EPYC).", "RPBE relaxation of a clean slab, 2 runs (64 atoms): 25 to 229 s each on 16 vCPUs (AMD EPYC).", "RPBE single point of a clean slab, with the search for lower states, in the DFT code (64 atoms): 277 s on 16 vCPUs (AMD EPYC).", "RPBE states of a free atom in the DFT code (1 atoms): 9 s on 8 vCPUs (AMD EPYC).", "RPBE points that settle a minimum, and its search for lower states, in the DFT code, 2 runs (65 atoms): 196 to 272 s each on 16 vCPUs (AMD EPYC, Intel Xeon).", "RPBE points that settle a saddle, and its search for lower states, in the DFT code (65 atoms): 379 s on 16 vCPUs (Intel Xeon)."]}